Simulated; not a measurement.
{"formula": "SrTiO3", "space_group": "Pm-3m", "property": "a dopant's or impurity's charge states, levels and formation energy", "of": {"defect": "interstitial Cl"}, "series": ["Guests between the atoms in SrTiO3 (Pm-3m)", "Cl between the atoms in different crystals"], "results": {"r²SCAN": {"method": {"name": "r²SCAN supercell at one k-point, searched from several starting structures in PBEsol, with more supplied afterwards, corrected for its size, and set against HSE06's band edges, with the energies of the states that are stable or nearly so from a larger supercell of 130 atoms", "program": "VASP 6.6.1 for the supercells and the alignment of the band edges, and our DFT code for the host's permittivities, gap in HSE06 and competing phases, with our own scripts for the search, the relaxations and the size correction", "known_error": "As it's run here, against 10 measured levels of interstitials (all in Si or Ge), this method was 0.08 eV off on average, or 7% of the gap (18% at worst), where guessing mid-gap is 27% off. Any that it didn't find in the gap (2) count as at its edge. That passed our mark. The tests of the method as it's run here weren't blind: the calculation, and our rules for which values count, were refined after results on those cases had been seen, though nothing was fitted to them. Formation energies were checked only for 8 interstitial 3d metals in Si, and were 0.43 eV (16%) from measured ones on average, and mostly too low.", "formation_energies": "They are VASP's, all lowered by 0.19 eV, which is our DFT code's difference from it on single points at a charge of +1, each with its own elements. That is because VASP's PAW files here are lighter."}, "values": {"host_band_gap_in_HSE06_eV": 3.33, "stable_charges": [1, -1], "transition_levels": [{"charges": "+1/-1", "above_valence_band_eV": 2.09, "below_conduction_band_eV": 1.24}], "formation_energy_with_fermi_level_at_valence_band_top_eV": {"+1": 3.01, "0": 5.63, "-1": 7.19}, "formation_energy_with_fermi_level_in_mid_gap_eV": 4.68, "growth_for_these_energies": {"favours_the_defect": "most", "chemical_potentials_from_elements_at_0_K_eV": {"Cl": -1.2}, "in_equilibrium_with": ["Cl₂ gas at 1000 K and 1 bar"]}, "further_charges_may_be_stable": true}, "bader_charges": {"method": "Bader's partition of r²SCAN's density in our DFT code, on VASP's structures and spins, in units of e. They are usually much smaller than formal charges.", "by_the_cell's_charge": {"+1": {"guest": -0.72, "nearest_neighbours": [{"element": "Sr", "count": 4, "mean_charge": 1.62, "in_the_perfect_crystal": 1.63}, {"element": "Ti", "count": 2, "mean_charge": 2.28, "in_the_perfect_crystal": 2.34}, {"element": "O", "count": 1, "mean_charge": -0.7, "in_the_perfect_crystal": -1.32}]}, "−1": {"guest": -0.71, "nearest_neighbours": [{"element": "Sr", "count": 3, "mean_charge": 1.6, "in_the_perfect_crystal": 1.63}, {"element": "Ti", "count": 2, "mean_charge": 2.26, "in_the_perfect_crystal": 2.34}, {"element": "O", "count": 3, "mean_charge": -1.26, "in_the_perfect_crystal": -1.32}]}}}, "second_code": {"method": "Our DFT code repeated the stable states in r²SCAN as single points on VASP's structures and spins, with its own PAW files and its own energies of the elements. It then searched each for a lower electronic state, with the spin free and the atoms held. The structures, the band edges, any change in a larger supercell and any hydrogen-like estimate are taken from the first calculation, so those aren't checked.", "levels_above_valence_band": {"(+1/−1)": {"VASP_eV": 2.09, "dft_eV": 2.1, "difference_as_percent_of_the_gap": 0.2}}, "formation_energy_from_the_elements_in_mid_gap": {"VASP_eV": 3.67, "dft_eV": 3.48, "difference_as_percent": -5.2}, "search_by_charge": {"+1": "It found no state more than 0.05 eV lower.", "−1": "It found no state more than 0.05 eV lower."}}}, "HSE06": {"method": {"name": "HSE06 supercell at one k-point, with the atoms relaxed from where r²SCAN left them after a search in PBEsol, and from the structures that were supplied afterwards, and corrected for its size, with r²SCAN's changes of energy in a larger supercell of 130 atoms", "program": "Our DFT code, after the semilocal runs in VASP 6.6.1, with our own scripts for the search, the relaxations and the size correction", "known_error": "As it's run here, against 9 measured levels of interstitials (all in Si or Ge), this method was 0.13 eV off on average, or 12% of the gap (28% at worst), where guessing mid-gap is 26% off. Any that it didn't find in the gap (2) count as at its edge. That missed our pass mark, since it lacked over a fifth of the levels. It gave no value for 1 more. The tests of the method as it's run here weren't blind: the calculation, and our rules for which values count, were refined after results on those cases had been seen, though nothing was fitted to them."}, "values": {"host_band_gap_eV": 3.33, "stable_charges": [1, -1], "transition_levels": [{"charges": "+1/-1", "above_valence_band_eV": 2.17, "below_conduction_band_eV": 1.16}], "further_charges_may_be_stable": true}}, "DD-RSH-CAM": {"method": {"name": "DD-RSH-CAM supercell at one k-point, with the atoms relaxed from where r²SCAN left them after a search in PBEsol, and from the structures that were supplied afterwards, and corrected for its size, with r²SCAN's changes of energy in a larger supercell of 130 atoms", "program": "Our DFT code, after the semilocal runs in VASP 6.6.1, with our own scripts for the search, the relaxations and the size correction", "known_error": "As it's run here, against 9 measured levels of interstitials (all in Si or Ge), this method was 0.23 eV off on average, or 20% of the gap (54% at worst), and mostly too high, where guessing mid-gap is 26% off. Any that it didn't find in the gap (2) count as at its edge. That missed our pass mark, since it lacked over a fifth of the levels. It gave no value for 1 more. The tests of the method as it's run here weren't blind: the calculation, and our rules for which values count, were refined after results on those cases had been seen, though nothing was fitted to them."}, "values": {"host_band_gap_eV": 4.27, "stable_charges": [1, -1], "transition_levels": [{"charges": "+1/-1", "above_valence_band_eV": 2.77, "below_conduction_band_eV": 1.5}], "further_charges_may_be_stable": true}}}, "agreement": "The functionals r²SCAN, HSE06 and DD-RSH-CAM agree that this defect can turn positive (a donor level) or negative (an acceptor level), and that it is stable at a charge of +1 and −1. A level counts here however deep it is, and needn't dope the crystal. Further charges may be stable in each. The one level that can be compared is (+1/−1): r²SCAN, HSE06 and DD-RSH-CAM put it 63%, 65% and 65% of the way up their gaps, and differ by 2% of the gap. These results aren't independent: they share the structures that were supplied, the hybrids otherwise start from r²SCAN's structures and spins, or from each other's, and try no other charge, and r²SCAN takes HSE06's band edges.", "formation_energy_from_the_elements_in_mid_gap": {"about": "The guest comes from its element at 0 K, and any atom that it replaces returns to its own, so no compound limits their chemical potentials. The Fermi level is in the middle of HSE06's gap, and each method has its own lowest charge there. The elements have r²SCAN's structures and magnetic orders in each method, but for weak moments and moves worth under 0.05 eV, and any change that r²SCAN found in a larger supercell is added in each. Unless it's noted otherwise, the r²SCAN and rev-vdW-DF2 values are VASP's, shifted by our DFT code's difference from it on single points in r²SCAN. The HSE06 value comes from the same code and supercells as its levels, with no dispersion forces. The rev-vdW-DF2 value comes from single points in VASP on r²SCAN's structures and spins, at each charge within 0.5 eV of the lowest in r²SCAN. HSE06's and rev-vdW-DF2's formation energies haven't been checked against measurements.", "r²SCAN": {"program": "VASP, shifted towards our DFT code", "charge": 1, "energy_eV": 3.48}, "HSE06": {"program": "our DFT code", "charge": 1, "energy_eV": 3.47, "by_charge_with_fermi_level_at_valence_band_top_eV": {"+1": 1.8, "−1": 6.14}}, "rev-vdW-DF2": {"program": "VASP, shifted towards our DFT code", "charge": 1, "energy_eV": 3.23}, "agreement": {"on_the_sign": "they agree", "spread_eV": 0.25, "spread_as_percent_of_the_mean_size": 7}}, "explaining_quantities": {"about": "These are for the first supercell, and the charges that came out stable, except those whose energy is only an estimate. Each functional relaxes from the last one's structure, and stops once it's predicted to gain under 8 meV more (16 in r²SCAN, after its first step), so distances may be a few hundredths of an Å off its own minimum, or still the last one's. One k-point can split bonds that should be equal, by as much as 6% for a soft centre in a narrow gap, and so a splitting of that size doesn't show a real distortion. A guest's move off its site may be false too. Orbitals are Kohn–Sham ones at the supercell's one k-point, which misses the band edges, and count from that functional's own valence-band top with no correction for the cell's charge, so they aren't transition levels. The nearest atoms needn't all be bonded.", "host_band_edges_on_r²SCAN's_structure_with_the_mean_potentials_aligned": {"r²SCAN": {"valence_band_top_eV": 0.0, "conduction_band_bottom_eV": 2.24}, "HSE06": {"valence_band_top_eV": -0.7, "conduction_band_bottom_eV": 2.63}}, "r²SCAN": {"moments_and_shares": "within VASP's atomic spheres", "by_charge": {"+1": {"nearest_atoms_Å": {"Ti": [2.31, 2.31], "O": [2.69, 2.84, 2.85, 2.86, 2.86], "Sr": [2.79, 2.87]}, "largest_move_of_a_host_atom_Å": 2.97, "the_cell's_moment_μB": 0, "highest_filled_orbital": {"eV": -0.23, "percent_on_the_guest": 0}, "lowest_empty_orbital": {"eV": 2.65, "percent_on_the_guest": 0}}, "-1": {"nearest_atoms_Å": {"Ti": [2.32, 2.38], "O": [2.56, 2.65, 2.77, 2.86, 2.87, 2.89], "Sr": [2.67, 2.76]}, "largest_move_of_a_host_atom_Å": 2.19, "the_cell's_moment_μB": 0, "highest_filled_orbital": {"eV": 0.15, "percent_on_the_guest": 2}, "lowest_empty_orbital": {"eV": 2.64, "percent_on_the_guest": 0}}}}, "HSE06": {"moments_and_shares": "Hirshfeld's and Voronoi's, in our DFT code", "by_charge": {"+1": {"nearest_atoms_Å": {"Ti": [2.32, 2.33], "O": [2.75, 2.85, 2.85, 2.86, 2.87], "Sr": [2.81, 2.88]}, "largest_move_of_a_host_atom_Å": 3.0, "the_cell's_moment_μB": 0, "highest_filled_orbital": {"eV": -0.23, "percent_on_the_guest": 0}, "lowest_empty_orbital": {"eV": 3.83, "percent_on_the_guest": 0}}, "-1": {"nearest_atoms_Å": {"Ti": [2.35, 2.39], "O": [2.57, 2.66, 2.77, 2.85, 2.89, 2.9, 2.9], "Sr": [2.67, 2.75]}, "largest_move_of_a_host_atom_Å": 2.2, "the_cell's_moment_μB": 0, "highest_filled_orbital": {"eV": 0.0, "percent_on_the_guest": 2}, "lowest_empty_orbital": {"eV": 3.81, "percent_on_the_guest": 0}}}}, "DD-RSH-CAM": {"moments_and_shares": "Hirshfeld's and Voronoi's, in our DFT code", "by_charge": {"+1": {"nearest_atoms_Å": {"Ti": [2.32, 2.32], "O": [2.78, 2.85, 2.86, 2.86, 2.88], "Sr": [2.82, 2.89]}, "largest_move_of_a_host_atom_Å": 3.01, "the_cell's_moment_μB": 0, "highest_filled_orbital": {"eV": -0.23, "percent_on_the_guest": 0}, "lowest_empty_orbital": {"eV": 4.78, "percent_on_the_guest": 0}}, "-1": {"nearest_atoms_Å": {"Ti": [2.37, 2.4], "O": [2.58, 2.67, 2.77, 2.86, 2.9, 2.9, 2.91], "Sr": [2.7, 2.75]}, "largest_move_of_a_host_atom_Å": 2.2, "the_cell's_moment_μB": 0, "highest_filled_orbital": {"eV": -0.01, "percent_on_the_guest": 3}, "lowest_empty_orbital": {"eV": 4.77, "percent_on_the_guest": 0}}}}}, "structure": {"host": {"relaxed_in": "r²SCAN", "relaxed_by": "our DFT code", "cell": {"a": 3.907}, "sites": [["Sr", "1a", 0, 0, 0], ["Ti", "1b", 0.5, 0.5, 0.5], ["O", "3c", 0, 0.5, 0.5]], "starting_structure": "a measured one from the Crystallography Open Database"}, "defect_in_r²SCAN": {"supercell_vectors_Å": [[3.907, 7.813, 3.907], [3.907, 3.907, -7.813], [-3.907, 7.813, -3.907]], "the_16_nearest_atoms_from_the_guest_by_charge_Å": {"+1": [["Ti", -2.29, 0.26, 0.09], ["Ti", 2.29, 0.29, 0.1], ["O", -0.02, -2.68, 0.1], ["Sr", -0.04, -1.74, -2.18], ["O", 2.13, 0.28, -1.85], ["O", -2.16, 0.27, -1.84], ["O", 2.0, 0.29, 2.03], ["O", -1.99, 0.3, 2.04], ["Sr", 0.01, -1.68, 2.33], ["O", 2.41, -1.61, 0.11], ["O", 1.89, 2.22, 0.1], ["O", -1.88, 2.23, 0.07], ["O", -2.43, -1.63, 0.09], ["Sr", -0.02, 2.3, -1.91], ["Sr", 0.03, 2.25, 2.05], ["O", 0.01, 0.34, -3.69]], "-1": [["Ti", 2.27, -0.44, 0.14], ["Ti", -2.22, -0.84, 0.13], ["O", -0.98, -2.36, 0.12], ["O", -2.12, 1.58, 0.19], ["Sr", 0.03, 1.76, -2.01], ["Sr", 0.1, 1.63, 2.23], ["O", 2.29, 1.55, 0.11], ["O", -2.17, -0.54, -1.78], ["O", 1.96, -0.33, 2.06], ["O", 2.21, -0.49, -1.79], ["O", -1.97, -0.61, 2.06], ["O", 1.93, -2.34, 0.21], ["Sr", 0.11, -2.37, -1.97], ["Sr", 0.13, -2.37, 2.22], ["O", 0.06, 3.35, 0.17], ["O", 0.01, -0.39, -3.58]]}}}, "notes": {"on all the methods": ["The perfect crystal gains by a distortion that a defect or a carrier set off in another calculation, so it is probably unstable at 0 K. These numbers count from the undistorted form, and a state whose cell has taken up that distortion comes out too low.", "Charges from +1 to −1 were calculated, in a supercell of 60 atoms whose images lie 9.6 Å apart. There, at one mean-value k-point, away from Γ, VASP relaxed 48 defect structures with PBEsol, and then, with r²SCAN, the best at each charge that the defect held. A relaxation stops, often at its first step in the second functional, once it is predicted to gain under 4 meV more in the first or 8 meV in the second (16 after its first step), and that gain is counted. One that runs out of steps may have up to 50 meV left. The size correction (after Kumagai and Oba) uses a static permittivity taken as over 200. In our DFT code's perturbation theory with r²SCAN a polar vibration is imaginary, at 91i cm⁻¹, so the crystal has no static permittivity of its own, and that vibration is taken as real and very soft. Of the structures in PBEsol, 36 began from random places, at charges of +1, 0 and −1, and one of these came to no usable end. Where PBEsol left other forms near the best there, the lowest few were relaxed in r²SCAN too. That stage, with its finds carried to nearby charges, lowered the first supercell's own state by 0.11 eV at +1, 0.16 eV at 0 and 0.21 eV at −1. After all that, one more structure was supplied, since other runs of ours suggested a lower state or a further stable charge. At +1 there was one that we had reached by relaxations, at this charge or others, from a starting structure with the guest in a host atom's place and that atom beside it. That one was relaxed in r²SCAN in the first supercell and, if it was sound there, in the larger one, which decides. That lowered r²SCAN's own state by 0.35 eV at +1. Each form that we had reached so was also tried in PBEsol at any nearby charge where it seemed promising, and only the best were supplied.", "The search didn't go past a charge of +1, at which two O are bonded to each other. Such a state can often take a further hole, so a higher charge may be stable.", "But for what was supplied, only its likeliest places and some random ones were calculated, so a lower one may have been missed.", "A guest that takes a host atom's site, and leaves that atom between the others, can count as this defect too, but the search often misses such forms. The values aren't compared with those of the two as separate defects, which may cost less.", "At a charge of +1 and −1 it has in effect taken one O's site in the first supercell, so the atom without a site is the host's.", "Only the nearest neighbours are listed, so longer bonds may be left out.", "Every value leaves out spin–orbit coupling, which in r²SCAN narrows the host's gap by 0.02 eV (1%).", "The host was relaxed with its symmetry kept. On a coarser k-mesh that both codes took, VASP's gap with the supercell's PAW files differs from our DFT code's in HSE06 by −0.077 eV (−2.3%), and in DD-RSH-CAM by −0.089 eV (−2.1%). The conduction-band bottom is set by our DFT code's gap, so depths below it from VASP's cells would change by as much against VASP's own.", "DD-RSH-CAM's share of exact exchange comes from the electronic permittivity in r²SCAN, and wasn't made self-consistent. Fitted to the screening in the random-phase approximation on r²SCAN's bands, its inverse range is 1.43 Å⁻¹.", "The search can still miss a lower structure. In 91 settled defects of a random sample, twelve further random starting structures at each charge that they held lowered the least energy at some Fermi level by over 0.1 eV in 11, in r²SCAN's first supercell. The median of those falls was 0.4 eV (17% of the gap), and the largest 1.9 eV. Counting unstable charges too, 27 of 424 states fell by over 0.1 eV. This record's values include no such further random structures.", "At a charge of +1, 0 and −1, the stage with random starts replaced the search's earlier state, for a gain of under 0.5 eV. That earlier state didn't go on to any larger supercell or hybrid, where it could be the lower. ", "To scale any error here, 0.1 eV is 3% of this crystal's gap in HSE06. The tests and other runs of ours that the methods' notes cite mostly used earlier builds of the programs."], "on r²SCAN": ["Aligned by the mean electrostatic potential, HSE06's valence-band top lies 0.70 eV below r²SCAN's, and its conduction-band bottom 0.39 eV above r²SCAN's, whose gap is 2.24 eV with the supercell's settings. Unless it is said below, a deep level stays put while those edges move, so its depth changes by that edge's shift.", "With r²SCAN, VASP also relaxed the states that are stable or nearly so in a larger supercell, of 130 atoms whose images lie 12.4 Å apart, and corrected them likewise. That changed their energies by −0.35 eV at +1, −0.20 eV at 0 and −0.12 eV at −1. The results include those changes, while the structures are the first cell's. Any other charge takes the change of the nearest one that was repeated. Counting from the valence-band top, the first cell alone gave (+1/−1) at 1.98 eV. A still larger cell might move (+1/−1) and the formation energy by up to as much again, either way.", "The level (+1/−1) takes more than one electron at once (negative U), and there the charge 0 lies 0.52 eV higher.", "At a charge of −1, it has 2 Ti at 2.32 to 2.38 Å, 3 O at 2.56 to 2.77 Å and 3 Sr at 2.67 to 3.09 Å, and one O atom has moved 2.2 Å away from it. At a charge of +1, it has 2 Ti at 2.31 Å, 1 O at 2.69 Å and 4 Sr at 2.79 to 3.04 Å, and one O atom has moved 3.0 Å away from it, and two O have formed a bond of 1.44 Å.", "From its element at 0 K, whatever else that would form, it costs 1.20 eV less.", "Cl₂ is taken as no richer than at 1000 K and 1 bar, and all else is at 0 K.", "In such a compound of Ti, HSE06's gap may be too wide as well as too narrow, and the levels' depths err with it. The edges' error also passes into the formation energies of charged states, and of those with a shallow or localised carrier.", "The chemical potentials rest on energies at 0 K in r²SCAN, by our DFT code, of the elements, the host and any competing phases, each relaxed within its symmetry and searched for lower magnetic states in small cells. Those phases were picked from lists of known and predicted crystals by earlier calculations and learned potentials' estimates, so one may have been missed. Unmeasured cells that seem to be only the host with a little of the guest weren't counted.", "Between the charges +1 and −1 this Cl's Bader charge changes by only 0.01 e, so the carriers that make that difference probably lie mostly on the host's atoms."], "on HSE06": ["Our DFT code then relaxed the perfect cell and four of the defect's structures in HSE06, on the same lattice. The perfect cell's atoms hardly moved. The valence-band top is the perfect cell's highest level, moved by HSE06's step from its k-point to the true top, and the gap of 3.3 eV is HSE06's by our DFT code.", "At each structure's end our DFT code searched for a lower electronic state, with the net spin free. The atoms were held in that search, so it can miss a state that is lower only once they have moved. For the states that count it found none more than 0.03 eV lower.", "Last, this hybrid relaxed the defect straight from each supplied structure. At +1 that gave the state that counts, whose gain on relaxing is from there.", "With r²SCAN, VASP also relaxed the states that are stable or nearly so in a larger supercell, of 130 atoms whose images lie 12.4 Å apart, and corrected them likewise. That changed their energies by −0.35 eV at +1, −0.20 eV at 0 and −0.12 eV at −1. HSE06 wasn't run in that cell, and its energies at those charges are given the same changes. A still larger cell might move a level by up to as much again, either way. Any other charge takes the change of the nearest one that was repeated.", "As the Fermi level rises through the gap, the defect's charge goes from +1 to −1. (+1/−1) lies 2.17 eV above the valence-band top and 1.16 eV below the conduction-band bottom. It takes more than one electron at once (negative U), and there the charge 0 lies 0.71 eV higher.", "Counting from the valence-band top, the study from r²SCAN's energies, in the same gap, has (+1/−1) at 2.09 eV.", "At a charge of −1, it has 2 Ti at 2.35 to 2.39 Å, 4 O at 2.57 to 2.85 Å and 3 Sr at 2.67 to 3.11 Å, and one O atom has moved 2.2 Å away from it. At a charge of +1, it has 2 Ti at 2.32 Å, 1 O at 2.75 Å and 4 Sr at 2.81 to 3.02 Å, and one O atom has moved 3.0 Å away from it, and two O have formed a bond of 1.40 Å.", "The defect's own relaxation in HSE06 gained 0.06 eV at +1, 0.05 eV at 0 and 0.07 eV at −1.", "In such a compound of Ti, HSE06's gap may be too wide as well as too narrow, and the levels' depths err with it."], "on DD-RSH-CAM": ["Our DFT code then relaxed the perfect cell and four of the defect's structures in DD-RSH-CAM, on the same lattice. The perfect cell's atoms hardly moved. The valence-band top is the perfect cell's highest level, moved by DD-RSH-CAM's step from its k-point to the true top, and the gap of 4.3 eV is DD-RSH-CAM's by our DFT code. DD-RSH-CAM's share of exact exchange falls from 100% at short range to 18% at long range, which is the inverse of the crystal's electronic permittivity, and is half way between at 0.3 Å. Where a band edge is made of d levels whose shell isn't full, DD-RSH-CAM's gap can be far too wide: by 1 to 3 eV in the monoxides from MnO to NiO (Liu et al., 2020, J. Phys.: Condens. Matter 32, 015502). In our tests it is 0.7 eV too wide in TiO₂, whose shell is empty, and in LiCoO₂, whose cobalt has no moment, it is 6.5 eV where HSE06 gives 4.2.", "At each structure's end our DFT code searched for a lower electronic state, with the net spin free. The atoms were held in that search, so it can miss a state that is lower only once they have moved. For the states that count it found none more than 0.03 eV lower.", "Last, this hybrid relaxed the defect straight from each supplied structure. At +1 that gave the state that counts, whose gain on relaxing is from there.", "With r²SCAN, VASP also relaxed the states that are stable or nearly so in a larger supercell, of 130 atoms whose images lie 12.4 Å apart, and corrected them likewise. That changed their energies by −0.35 eV at +1, −0.20 eV at 0 and −0.12 eV at −1. DD-RSH-CAM wasn't run in that cell, and its energies at those charges are given the same changes. A still larger cell might move a level by up to as much again, either way. Any other charge takes the change of the nearest one that was repeated.", "As the Fermi level rises through the gap, the defect's charge goes from +1 to −1. (+1/−1) lies 2.77 eV above the valence-band top and 1.50 eV below the conduction-band bottom. It takes more than one electron at once (negative U), and there the charge 0 lies 0.67 eV higher.", "Counting from the valence-band top, the study from r²SCAN's energies, in HSE06's gap of 3.3 eV, has (+1/−1) at 2.09 eV. That puts (+1/−1) 1.24 eV below HSE06's conduction-band bottom.", "At a charge of −1, it has 2 Ti at 2.37 to 2.40 Å, 4 O at 2.58 to 2.86 Å and 4 Sr at 2.70 to 3.22 Å, and one O atom has moved 2.2 Å away from it. At a charge of +1, it has 2 Ti at 2.32 Å, 1 O at 2.78 Å and 4 Sr at 2.82 to 3.01 Å, and one O atom has moved 3.0 Å away from it, and two O have formed a bond of 1.40 Å.", "The defect's own relaxation in DD-RSH-CAM gained 0.12 eV at +1, 0.10 eV at 0 and 0.15 eV at −1."]}, "run_times": ["HSE06 single point, with a search for lower states, in our DFT code (60 atoms): 207 s on 8 vCPUs (AMD EPYC).", "HSE06 relaxation, with a search for lower states, in our DFT code, 4 runs (60 to 61 atoms): 83 to 1,571 s each on 8 vCPUs (AMD EPYC, Intel Xeon).", "HSE06 band edges of the host in our DFT code (5 atoms): 6 s on 16 vCPUs (AMD EPYC).", "DD-RSH-CAM single point, with a search for lower states, in our DFT code (60 atoms): 386 s on 8 vCPUs (AMD EPYC).", "DD-RSH-CAM relaxation, with a search for lower states, in our DFT code, 4 runs (60 to 61 atoms): 120 to 2,348 s each on 8 vCPUs (AMD EPYC, Intel Xeon).", "DD-RSH-CAM band edges of the host in our DFT code (5 atoms): 7 s on 16 vCPUs (AMD EPYC).", "HSE06 relaxation, with a search for lower states, in our DFT code (61 atoms): 17 s on one H100.", "DD-RSH-CAM relaxation, with a search for lower states, in our DFT code (61 atoms): 28 s on one H100.", "HSE06 single point of a reference in our DFT code (2 atoms): 6 s on 8 vCPUs (AMD EPYC).", "r²SCAN single point, with a search for lower states, in our DFT code, 3 runs (60 to 61 atoms): 30 to 69 s each on 8 vCPUs (AMD EPYC, AMD EPYC 9755).", "r²SCAN single point of a reference in our DFT code (2 atoms): 4 s on 8 vCPUs (AMD EPYC)."]}